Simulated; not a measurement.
{"formula": "LaC2", "space_group": "I4/mmm", "property": "relaxed structure and ground state", "method": {"name": "RPBE", "program": "dft", "in_general": "The crystal is relaxed with density functional theory in a plane-wave PAW code, using RPBE, a GGA functional, with spin. DFT starts from a learned potential's guess (PET-MAD or PET-OMat) where that lies near the starting structure, and from the starting structure too where the guess goes far. A few collinear magnetic orders are tried wherever a moment survives, and the relaxation keeps the starting symmetry unless such an order lowers it. All this is at 0 K, for perfectly ordered crystals, without zero-point energy, spin–orbit coupling, a Hubbard U or long-range dispersion forces."}, "structure": {"cell": {"a": 3.992, "c": 6.608}, "sites": [["La", "2a", 0, 0, 0], ["C", "4e", 0, 0, 0.4016]], "relaxed_in": "RPBE", "starting_structure": "a measured one from the Crystallography Open Database", "before_relaxation": {"space_group": "I4/mmm", "cell": {"a": 3.934, "c": 6.572}, "sites": [["La", "2a", 0, 0, 0], ["C", "4e", 0, 0, 0.403]]}}, "values": {"volume_Å3_per_atom": 17.55, "density_g_per_cm3": 5.14, "formation_energy_eV_per_atom": -0.165, "band_gap_eV": 0.0, "magnetic_order": "none"}, "measured": ["Measured at an unlisted temperature: a = 3.934 Å and c = 6.572 Å (Atoji et al., Journal of the American Chemical Society 80, 1804, 1958; COD 4124622). The relaxed volume is 3.5% larger. In the measured cell, the relaxed fractional coordinates put every atom within 0.01 Å of its measured place."], "notes_on_the_results": {"notes": ["Relaxed LaC₂: space group I4/mmm, 3 atoms in the primitive cell, 17.55 Å³ per atom, 5.14 g/cm³", "Neighbours: La has 10 C (2 at 2.65 and 8 at 2.90 Å) and 4 La at 3.99 Å. C has 1 C at 1.30 Å and 5 La (1 at 2.65 and 4 at 2.90 Å).", "Formation energy: −0.165 eV per atom, from double hcp La (space group P6_3/mmc) and graphite (space group P6_3/mmc).", "Magnetism: no moments. No lower state came from starting with parallel spins.", "Band gap (RPBE): none, so it is a metal. The density of states at the Fermi level, averaged over about 0.1 eV, is 0.36 per eV per atom."]}, "run_times": {"this_calculation": ["RPBE single point, 4 runs (3 atoms): from 3 s (200 k-points, spin-polarised) to 5 s (600 k-points, spin-polarised, light settings) on 4 vCPUs, summing to 14 s.", "RPBE relaxation, 2 runs (3 atoms): 4 s (800 k-points, 6 steps) and 8 s (4,000 k-points, 5 steps) on 4 vCPUs (AMD EPYC).", "RPBE single point with band energies (3 atoms, 800 k-points, bands at 336 k-points): 4 s on 4 vCPUs (AMD EPYC).", "Together these used 2.0 vCPU-minutes."]}}